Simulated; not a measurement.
{"formula": "C8H11N9O5", "space_group": "P2_1/m", "property": "refractive index and optical absorption", "method": {"name": "r²SCAN+rVV10 by independent particles, moved to HSE06's gap, without excitons, local fields, phonons or spin–orbit coupling", "program": "dft", "known_error": "In our tests on three crystals of molecules or rare-gas atoms the refractive index was 6 to 9% too high, partly because their relaxed cells are denser than the measured ones."}, "notes": ["Local fields, which are strong in a molecule or a molecular ion, would lower the index most along its bonds, and can halve the birefringence, though they hardly changed a carbonate's.", "The onsets rest on HSE06's gap, which is too narrow in such crystals, and leave out excitons, which lower a real edge and so take back much of that error, or reverse it. In our two tests, that gap lay 0.3 and 0.4 eV above the measured edge of absorption.", "Coordinates of k are in the reciprocal axes of the conventional cell.", "The remaining notes are on the crystal's structure and ground state.", "In a crystal of molecules, the gap in r²SCAN+rVV10 was typically 35 to 45% narrower than by G₀W₀ in our tests."], "structure": {"cell": {"a": 8.928, "b": 6.212, "c": 11.542, "beta": 94.45}, "sites": [["C", "2e", 0.0186, 0.25, 0.4208], ["C", "2e", 0.1236, 0.25, 0.21], ["C", "2e", 0.1765, 0.25, 0.095], ["C", "2e", 0.2175, 0.25, 0.3136], ["C", "2e", 0.797, 0.25, 0.4652], ["C", "2e", 0.9679, 0.25, 0.2128], ["C", "4f", 0.4427, 0.0527, 0.8186], ["H", "2e", -0.0118, 0.25, 0.801], ["H", "2e", 0.0065, 0.25, 0.6664], ["H", "2e", 0.2531, 0.25, 0.7977], ["H", "2e", 0.3384, 0.25, 0.3085], ["H", "2e", 0.337, 0.25, 0.9309], ["H", "4f", 0.3806, 0.5853, 0.8469], ["H", "4f", 0.4551, 0.0426, 0.7257], ["H", "4f", 0.4473, 0.5613, 0.1341], ["O", "2e", 0.0613, 0.25, 0.7431], ["O", "2e", 0.3113, 0.25, 0.0765], ["O", "2e", 0.5437, 0.25, 0.4863], ["O", "2e", 0.6987, 0.25, 0.6414], ["O", "2e", 0.8369, 0.25, 0.9317], ["N", "2e", 0.0713, 0.25, 0.0015], ["N", "2e", 0.168, 0.25, 0.4185], ["N", "2e", 0.3581, 0.25, 0.8431], ["N", "2e", 0.6694, 0.25, 0.5361], ["N", "2e", 0.7755, 0.25, 0.3508], ["N", "2e", 0.8665, 0.25, 0.1223], ["N", "2e", 0.9188, 0.25, 0.3223], ["N", "2e", 0.9271, 0.25, 0.0196], ["N", "2e", 0.938, 0.25, 0.5134]], "relaxed_in": "r²SCAN+rVV10", "starting_structure": "a measured one from the Crystallography Open Database"}, "values": {"refractive_index_at_long_wavelengths": 1.8, "electronic_permittivity": 3.24, "refractive_index_at_589_nm": 1.88, "refractive_index_at_589_nm_by_polarisation": {"along b": 1.47, "at 3° from a": 1.99, "nearly perpendicular to the ab plane": 2.13}, "birefringence_at_long_wavelengths": 0.535, "birefringence_at_589_nm": 0.661, "abbe_number": 11, "onset_of_direct_absorption_at_1_per_μm_eV": 3.1, "onset_above_band_gap_eV": 0.12, "onset_of_direct_absorption_at_10_per_μm_eV": 3.28, "direct_absorption_at_589_nm_per_μm": 0, "efficiency_of_an_ideal_solar_cell_0.5_μm_thick_by_direct_absorption_percent": 3.1}, "ground_state": {"method": "r²SCAN+rVV10", "program": "dft", "energy_above_hull_meV_per_atom": 374, "magnetic_order": "none"}, "notes_on_the_results": {"notes": ["Every transition is moved up by 0.78 eV, which makes the least direct gap 3.01 eV, as in HSE06. The band gap in HSE06 is 2.98 eV, and without phonons nothing is absorbed between the two.", "The transition across r²SCAN+rVV10's least direct gap, at the zone-boundary point k = (0, 0, 0.5), is forbidden or nearly so: its Kane energy 2|p|²/m is under 0.01 eV. The first transition at that point whose mean Kane energy is 1 eV or more lies 0.83 eV higher.", "Some polarisation reaches 1 per μm at 3.08 eV, and at 4.04 eV all of them do, a spread of 0.96 eV. The first polarisation lies at 16° from c and the last along b, 90° apart. In between, the strongest absorption falls back to 0.56 per μm, at 3.70 eV.", "Up to 10 eV, the mean ε₂, smoothed by 0.1 eV, has 7 peaks, of which the lowest in energy and the most prominent are 1.0 at 3.3 eV, 4.1 at 4.0 eV, 3.7 at 4.6 eV and 3.8 at 5.1 eV.", "Sunlight (AM1.5G) offers 2.0 mA/cm² above the band gap of 2.98 eV, of which a film 500 nm thick on a mirror, with no reflection at its front, absorbs 1.3. With only the radiative loss of a perfect absorber with that gap, a film's efficiency would be 3.1%.", "The remaining notes are on the crystal's structure and ground state.", "Its volume ends 9% smaller than in the measured structure from which it began. The calculation leaves out thermal and zero-point expansion."]}, "run_times": {"this_property": ["HSE06 single point with band energies (66 atoms, 18 k-points, bands at 6 k-points): 66 s on 32 vCPUs (Intel Xeon).", "r²SCAN+rVV10 single point with independent-particle optics (66 atoms, 32 k-points, 16-point k-mesh for the optics, 275 bands, k·p interpolation between the k-points): 77 s on 16 vCPUs (Intel Xeon).", "r²SCAN+rVV10 single point with independent-particle optics (66 atoms, 32 k-points, 1 k-point for the optics, 85 empty bands): 53 s on 16 vCPUs (Intel Xeon).", "Together these used 70 vCPU-minutes."]}}